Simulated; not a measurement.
{"formula": "Ba2ZnSb2", "space_group": "Ibam", "property": "point defect", "of": {"defect": "interstitial H"}, "method": {"name": "r²SCAN+rVV10 supercell at one k-point, searched from several starting structures in PBEsol, corrected for its size, and set against HSE06's band edges", "program": "VASP 6.6.1, with our DFT code for the band edges and the permittivity, and pydefect 0.10.1 for the correction", "known_error": "Hydrogen's levels were 0.07 eV from measured ones on average in eight semiconductors; formation energies were 0.5 eV off for Schottky and Frenkel pairs, nearly all in halides, and a like calculation of neutral oxygen vacancies was 0.8 eV off."}, "notes": ["Charges from +1 to −1 were calculated, in a supercell of 50 atoms whose images lie 13.1 Å apart. There, at one mean-value k-point, away from Γ, VASP relaxed ten defect structures with PBEsol, and then, with r²SCAN+rVV10, the best at each charge that the defect held. A relaxation stops, often at its first step in the second functional, once it is predicted to gain under 4 meV more in the first or 8 meV in the second, and that gain is counted. One that runs out of steps may have up to 50 meV left. The size correction (after Kumagai and Oba) uses a static permittivity of 16 to 23 by axis.", "H₂ is taken as no richer than at 1000 K and 1 bar, and all else is at 0 K.", "Only its likeliest places were calculated, so a lower one may have been missed. Only the nearest neighbours are listed, so longer bonds may be left out.", "The remaining notes are on the crystal's structure and ground state.", "Without spin–orbit coupling, a narrow gap in r²SCAN+rVV10 of a compound of Sb, Te, Hg or Tl can be too wide as well as too narrow.", "With spin–orbit coupling a gap in r²SCAN+rVV10 is usually too narrow, so it needn't be nearer the real one than the gap without."], "values": {"host_band_gap_eV": 0.8, "stable_charges": [1, -1], "transition_levels": [{"charges": "+1/-1", "above_valence_band_eV": 0.29, "below_conduction_band_eV": 0.51}], "formation_energy_with_fermi_level_at_valence_band_top_eV": {"+1": 1.08, "-1": 1.67}, "formation_energy_with_fermi_level_in_mid_gap_eV": 1.27, "growth_for_these_energies": {"favours_the_defect": "most", "chemical_potentials_from_elements_at_0_K_eV": {"H": -0.71}, "in_equilibrium_with": ["H₂ gas at 1000 K and 1 bar"]}}, "structure": {"cell": {"a": 7.197, "b": 14.161, "c": 6.966}, "sites": [["Ba", "8j", 0.2038, 0.3632, 0], ["Zn", "4a", 0, 0, 0.25], ["Sb", "8j", 0.2054, 0.1104, 0]], "relaxed_in": "r²SCAN+rVV10", "starting_structure": "a measured one from the Crystallography Open Database"}, "ground_state": {"method": "r²SCAN+rVV10", "program": "our DFT code", "energy_above_hull_meV_per_atom": 0, "magnetic_order": "none"}, "notes_on_the_results": {"notes": ["Aligned by the mean electrostatic potential, HSE06's valence-band top lies 0.15 eV below r²SCAN+rVV10's, and its conduction-band bottom 0.16 eV above r²SCAN+rVV10's, whose gap is 0.48 eV with the supercell's settings. These values leave out spin–orbit coupling, which narrows the ground state's gap by 0.20 eV. Unless it is said below, a deep level stays put while those edges move, so its depth changes by that edge's shift.", "The level (+1/−1) takes more than one electron at once (negative U), and there the charge 0 lies 0.27 eV higher by a hydrogen-like estimate.", "At a charge of +1, it has 1 Sb at 1.76 Å. At a charge of −1, it has 4 Ba at 2.71 Å."]}, "run_times": {"this_property": ["Our DFT code, r²SCAN single point, 2 runs (10 atoms): 12 s (32 k-points) and 15 s (128 k-points) on 4 vCPUs (AMD EPYC).", "Our DFT code, r²SCAN single point with band energies (10 atoms, 72 k-points, bands at 80 k-points): 10 s on 16 vCPUs (AMD EPYC).", "Our DFT code, r²SCAN single point with band energies, 2 runs (10 atoms): 9 s (48 k-points, bands at 4 k-points) and 18 s (72 k-points, bands at 22 k-points) on 4 vCPUs.", "Our DFT code, HSE06 single point with band energies (10 atoms, 48 k-points, bands at 2 k-points): 3.6 min on 16 vCPUs (AMD EPYC).", "Our DFT code, r²SCAN DFPT Γ-point phonons, permittivity and Born charges with their ground state (10 atoms, 128 k-points, further k-points of its own for the field's response): 8.3 min on 4 vCPUs (Intel Xeon 6975P-C).", "pydefect, finite-size charge corrections, 10 runs: 3 to 4 s each on 4 vCPUs (AMD EPYC), summing to 32 s.", "Its runs, timed or not, include those on the perfect crystal, and any on an element, but not those behind its hull of competing phases."]}}